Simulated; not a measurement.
{"formula": "Ta6PtAl", "space_group": "Pm-3", "property": "optical response and colour of a metal", "method": {"name": "r²SCAN", "program": "dft", "known_error": "In our tests on 21 metals, its reflectance near 633 nm missed the measured one by 4 percentage points in the median, but by 19 to 28 in copper, TiN and AuAl₂, and in an earlier test by 38 in VN."}, "notes": ["The spectrum is that of independent particles, without local fields or spin–orbit coupling. The free electrons' damping isn't calculated, but taken as 0.1 eV. The transitions between bands are smeared by 0.1 eV, and their lifetimes, which would smooth peaks and dips, are left out.", "A reflectance is a flat surface's at normal incidence, and the colour is that of its mirror reflection in daylight. They and ε are means over polarisations. The film is free-standing and has that mean ε, and the sunlight is AM1.5G. The sphere is far smaller than the wavelength, and a value for a range is a mean over photon energy.", "The lowest plasmon is taken as the first energy at which ε₁ rises through zero with an ε₂ under 2, or under 5 if that zero is sharp. The strongest peak of energy loss can lie far higher. Over 8 eV ε₁ often grazes zero, so the plasmon can be many eV wide, and another zero could have counted. Its energy hasn't been tested against measurement."], "structure": {"cell": {"a": 5.168}, "sites": [["Ta", "6f", 0.2491, 0, 0.5], ["Pt", "1a", 0, 0, 0], ["Al", "1b", 0.5, 0.5, 0.5]], "relaxed_in": "r²SCAN", "starting_structure": "a calculated one, made by putting other elements into a structure from the Materials Project or the Crystallography Open Database and relaxing it with the learned potential PET-OMat"}, "values": {"unscreened_plasma_energy_of_free_electrons_eV": 3.46, "lowest_plasmon_eV": 21.11, "interband_onset_eV": null, "reflectance_percent": {"450 nm": 58, "550 nm": 64, "633 nm": 63, "650 nm": 64}, "permittivity_at_633_nm": {"ε1": -3.5, "ε2": 33}, "interband_ε2": {"0.5 eV": 95, "0.75 eV": 37, "1 eV": 26, "1.25 eV": 43, "1.5 eV": 52, "2 eV": 34, "3 eV": 17, "5 eV": 11}, "plasmonic_quality_−ε1/ε2_at_633_nm": 0.11, "colour_CIELAB": {"L*": 84, "a*": -1, "b*": 5, "C*": 5}, "sunlight_absorbed_by_an_opaque_piece_percent": 37, "daylight_through_a_10_nm_film_percent": 14, "absorption_of_a_small_sphere_in_water_um2_per_um3": {"400 to 700 nm": 12, "700 to 1350 nm": 2.9}, "mean_interband_ε2_from_800_to_2500_nm": 45}, "ground_state": {"method": "r²SCAN", "program": "dft", "energy_above_hull_meV_per_atom": 35, "magnetic_order": "none"}, "notes_on_the_results": {"notes": ["The mean ε₁ first rises through zero at 0.88 eV, but with an ε₂ of 29 that is too damped to count as a plasmon. The lowest zero that is sharp, or has little loss, is the plasmon at 21.11 eV.", "Up to 8 eV, the mean ε₂ of the transitions between bands has local peaks of 52 at 1.5 eV, 11 at 5.2 eV and 9.4 at 6.8 eV. It is already over 1 at 0.3 eV, the lowest energy that is looked at, so no onset is given. A clear window, in which it stays under 1 just above the plasmon, is looked for only where the plasmon lies under 5 eV.", "Between 0.5 and 5 eV, a small sphere of it in water absorbs with its most prominent peak at 4.42 eV, where its cross-section for each volume is 51 μm² per μm³ and ε is −1.1 + 8.6i. The sphere's plasmon needs ε₁ near −3.5 and a small ε₂."]}, "run_times": {"this_property": ["r²SCAN single point with independent-particle optics (8 atoms, 432 k-points, 77 empty bands): 5.4 min on 4 vCPUs (AMD EPYC)."]}}